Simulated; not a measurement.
{"formula": "Ni7(PO4)6", "space_group": "P-1", "property": "plasma frequency and Fermi velocity", "method": {"name": "r²SCAN+U (U = 2.4 eV on Ni)", "program": "The DFT code and BoltzTraP2 26.3.1", "known_error": "In our tests on 28 metals, its plasma frequencies missed the measured ones by 13% in the median and were mostly too high, most of all in the magnets Fe and FeSn, at 1.7 and 2.6 times the measured."}, "notes": ["BoltzTraP2 interpolated the bands from 2206 irreducible k-points. The sums over the Fermi surface are at 300 K, without spin–orbit coupling. The plasma frequency is Drude's, unscreened. All electrons are taken to have one mean free path λ, which isn't calculated. Correlations that make electrons heavier are left out.", "These figures depend on the U, and this method can leave a real Mott insulator metallic.", "These are the figures of the magnetic order that is given, and can change much with that order.", "The remaining notes are on the crystal's structure and ground state.", "r²SCAN+U can choose the wrong magnetic order, or give one to a crystal that really has none."], "caution": "The crystal's structure or ground state is in some doubt; see the notes after the results.", "structure": {"cell": {"a": 6.25, "b": 7.846, "c": 9.171, "alpha": 104.92, "beta": 108.49, "gamma": 100.94}, "sites": [["Ni", "1a", 0, 0, 0], ["Ni", "2i", 0.0484, 0.7148, 0.5176], ["Ni", "2i", 0.2639, 0.8042, 0.2734], ["Ni", "2i", 0.3842, 0.4564, 0.1119], ["P", "2i", 0.0941, 0.5933, 0.8351], ["P", "2i", 0.2316, 0.1355, 0.7737], ["P", "2i", 0.4003, 0.237, 0.3756], ["O", "2i", 0.0145, 0.1802, 0.6675], ["O", "2i", 0.0672, 0.5515, 0.6556], ["O", "2i", 0.1202, 0.7882, 0.9283], ["O", "2i", 0.1245, 0.5361, 0.1612], ["O", "2i", 0.2109, 0.9329, 0.7109], ["O", "2i", 0.2324, 0.1842, 0.9492], ["O", "2i", 0.2572, 0.2825, 0.4799], ["O", "2i", 0.2735, 0.0462, 0.2386], ["O", "2i", 0.3116, 0.5331, 0.9168], ["O", "2i", 0.367, 0.7656, 0.4972], ["O", "2i", 0.4597, 0.2511, 0.7722], ["O", "2i", 0.458, 0.3808, 0.3007]], "relaxed_in": "r²SCAN+U (U = 2.4 eV on Ni)", "starting_structure": "a calculated one from the Materials Project"}, "values": {"plasma_frequency_eV": 0.94, "rms_fermi_velocity_1e5_m_per_s": 1.18, "resistivity_times_mean_free_path_1e-16_ohm_m2": 71.3, "lowest_plasma_frequency_eV": 0.58, "highest_plasma_frequency_eV": 1.3, "resistivity_times_mean_free_path_along_best_axis_1e-16_ohm_m2": 40.5, "resistivity_times_mean_free_path_along_worst_axis_1e-16_ohm_m2": 155, "spin_polarisation_of_current_percent": 100}, "ground_state": {"method": "r²SCAN+U", "program": "dft", "energy_above_hull_meV_per_atom": 86, "magnetic_order": "ferromagnetic", "kind_of_order_is_decided_in_this_method": false}, "notes_on_the_results": {"notes": ["The plasma frequency is 1.30 eV at 8° from a, 0.79 at 10° from b and 0.58 at 11° from the normal to the ab plane, with a root mean square of 0.94.", "The resistivity times λ is 40.5 × 10⁻¹⁶ Ω m² at 10° from a, 91.5 at 7° from b and 155 at 10° from the normal to the ab plane, with a harmonic mean of 71.3.", "The mean plasma frequency is 0.94 eV for the majority spin and 0.00 eV for the minority spin, which add in squares. In these sums the two spins have 0.26 and 0.00 states per eV and atom. With one relaxation time, the current's spin polarisation is 100%, in favour of the majority spin.", "The remaining notes are on the crystal's structure and ground state.", "The magnetic order is undecided, since the lowest states are too close to rank with confidence.", "The ground state's Fermi level lies about 0.6 eV below a gap of about 2.5 eV, with 4 holes between them for every 37 atoms.", "The crystal comes out as a metal with its U, which suits insulators: a U favours moments, and an order of charges or orbitals that would open a gap can be missed."]}, "run_times": {"this_property": ["r²SCAN+U single point with band energies, 21 runs (37 atoms, 288 k-points, spin-polarised): from 2.5 min (bands at 246 k-points) to 3.8 min (bands at 245 k-points) on 16 vCPUs (AMD EPYC), summing to 67 min.", "BoltzTraP2, band interpolation and Boltzmann transport, 4 runs (37 atoms, 15 bands): from 4 s (101 irreducible k-points) to 20 s (2,206 irreducible k-points) on 4 vCPUs (Intel Xeon), summing to 34 s.", "Together these used 18 vCPU-hours."]}}